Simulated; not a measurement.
{"formula": "NiPdF6", "space_group": "R-3", "property": "magnetic ordering temperature, exchange couplings and magnons", "method": {"name": "r²SCAN+U (U = 2.4 eV on Ni) fit to collinear orders' energies, with a classical Monte Carlo", "program": "The DFT code and UppASD 6.0.2", "known_error": "On oxides and fluorides with a U it was mostly too low, and came within a quarter of the measured ordering temperature for 7 of 9 in our first test but only 1 of 11 in a second, where it gave 0.1 to 2 times the measured one, and it was far too high for a ferromagnetic iodide."}, "notes": ["The couplings are from the energies of collinear orders, with the relaxed crystal held. 18 runs were made, in cells of up to 32 atoms. The k-meshes have 24 to 60 points.", "The Curie–Weiss temperature is much rougher than an ordering temperature, and can have the wrong sign where couplings compete.", "A coupling's neighbours are the number of such pairs that an atom of its first site has, on average.", "With the same couplings, quantum spins S would have mean-field and Curie–Weiss temperatures (S + 1)/S times as large as these classical ones.", "With a U the couplings and magnons may still be too strong. Classical spins order too low, which can hide that in the temperature.", "The remaining notes are on the crystal's structure and ground state.", "In our tests on five chlorides and bromides, the gap in r²SCAN with a U was up to 1.5 eV too narrow. We have tested no fluoride, whose gap may be several eV too narrow.", "r²SCAN+U can choose the wrong magnetic order, or give one to a crystal that really has none."], "values": {"curie_temperature_K": 12, "mean_field_temperature_K": 14, "curie_weiss_temperature_K": 14, "model_keeps_the_order": true, "magnon_bandwidth_meV": 6.8, "spin_wave_stiffness_meV_Å2": 23, "exchange_stiffness_pJ_per_m": 0.2, "mean_spins_with_what_they_induce_μB": {"Ni": 2.0}, "chief_couplings": [{"pair": "Ni–Ni", "distance_Å": 4.9, "neighbours": 6, "J_meV": 0.04}, {"pair": "Ni–Ni", "distance_Å": 5.33, "neighbours": 6, "J_meV": 0.27}, {"pair": "Ni–Ni", "distance_Å": 7.24, "neighbours": 6, "J_meV": 0.31}, {"pair": "Ni–Ni", "distance_Å": 8.74, "neighbours": 6, "J_meV": -0.01}]}, "measured": ["Measured: Curie temperature 6 K.", "Measured: Curie-Weiss temperature 4 K (LiSbF6 type)."], "structure": {"cell": {"a": 4.897, "c": 13.542}, "sites": [["Ni", "3a", 0, 0, 0], ["Pd", "3b", 0, 0, 0.5], ["F", "18f", -0.0077, 0.3449, 0.751]], "relaxed_in": "r²SCAN+U (U = 2.4 eV on Ni)", "starting_structure": "a calculated one from the Materials Cloud three-dimensional crystals database, as copied in the data set Massive Atomic Diversity"}, "ground_state": {"method": "r²SCAN+U", "program": "dft", "energy_above_hull_meV_per_atom": 0, "magnetic_order": "ferromagnetic"}, "notes_on_the_results": {"notes": ["They are fitted to E = −Σ J e·e over pairs of unit vectors, so a positive J favours parallel spins. There are 6 couplings, out to 8.7 Å, which take in those of longer bonds. Of the couplings, 2 are too small to tell from none, and taken as none. The fit misses the energies by 0.00 meV per spin, where those energies span 3.4 meV per spin.", "All of one atom's couplings add up to: Ni +3.64 meV.", "In the model this order is stable against every small turn, so no spiral, canting or other order lies lower.", "The magnons are from linear spin-wave theory without anisotropy. Their stiffness is the geometric mean of three principal values that run from 19 to 35 meV Å²."]}, "run_times": {"this_property": ["r²SCAN+U single point, 2 runs (16 atoms, 50 k-points, spin-polarised): 36 to 43 s each on 4 vCPUs (Intel Xeon).", "r²SCAN+U single point, 16 runs (spin-polarised): from 7 s (16 atoms, 60 k-points) to 70 s (32 atoms, 30 k-points) on 16 vCPUs, summing to 8.0 min.", "UppASD, classical Heisenberg Monte Carlo temperature scan with the model's ground state and spin waves (1 spin and 12 couplings per cell, supercells of some thousands of spins): 17 s on 16 vCPUs (Intel Xeon).", "Together these used 2.3 vCPU-hours."]}}